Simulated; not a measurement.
{"formula": "La2Co2Zn15", "space_group": "R-3m", "property": "Bader charges", "method": {"name": "r²SCAN, with Bader's analysis of the density", "program": "our DFT code", "known_error": "In our tests on over 100 crystals, our DFT code's and VASP's mean charges of an element differed by 0.01 e in the median, and by about 0.3 e at most, in perchlorates, where our DFT code's match a calculation with all the electrons."}, "notes": ["Sites are numbered by element in the order of the structure's list, and are given only where an element's atoms differ by 0.05 e or more.", "A Bader charge is not an oxidation state: in a salt it's usually smaller, and in an alloy it also counts how the atoms share the space.", "Our own script averages the atoms' charges, and gives any maximum of the density on a bond between two like atoms of a non-metal or metalloid to those atoms.", "Electrons between the atoms, as in an electride, count as an atom's unless the density has a maximum there.", "The remaining notes are on the crystal's structure and ground state.", "r²SCAN puts the magnetic metals Cr, Fe and Co too low in energy beside many of their compounds, so one that has been made can seem unstable, most of all where that element is among its competing phases.", "r²SCAN can give a metal moments that are too large, or that the real one lacks, and can choose the wrong order."], "structure": {"cell": {"a": 8.95, "c": 13.067}, "sites": [["La", "6c", 0, 0, 0.3361], ["Co", "6c", 0, 0, 0.093], ["Zn", "9d", 0.5, 0, 0.5], ["Zn", "18f", 0.2787, 0, 0], ["Zn", "18h", 0.1648, 0.8352, 0.1792]], "relaxed_in": "r²SCAN", "starting_structure": "a calculated one from the Alexandria database"}, "values": {"mean_charges_e": {"La": 1.4, "Co": -0.14, "Zn": -0.17}, "charges_of_unlike_sites_e": {"Zn1": -0.14, "Zn2": -0.15, "Zn3": -0.2}, "mean_basin_volumes_Å3": {"La": 22.3, "Co": 14.2, "Zn": 15.3}}, "ground_state": {"method": "r²SCAN", "program": "our DFT code", "energy_above_hull_meV_per_atom": 52, "magnetic_order": "antiferromagnetic"}, "run_times": {"this_property": ["Our DFT code, r²SCAN single point with Bader charges (38 atoms, 200 k-points, spin-polarised): 6.3 min on 16 vCPUs (Intel Xeon)."]}}